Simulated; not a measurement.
{"formula": "Li3LuI6", "space_group": "C2", "property": "effective masses", "method": {"name": "r²SCAN+rVV10 without spin–orbit coupling or phonons, as the bare bands' conductivity masses, averaged over each edge's carriers at 300 K", "program": "The DFT code and BoltzTraP2 26.3.1", "known_error": "In our tests against HSE06 with spin–orbit coupling, r²SCAN's mean masses were 8% off for the electrons of 12 semiconductors and 13% off for the holes of nine, which were mostly too light."}, "notes": ["A carrier's mass is the harmonic mean over directions.", "The distance to the next band is the least at one k-point, among the states within 0.1 eV of the edge.", "Spin–orbit coupling on its heavy atoms can change the masses markedly.", "Coordinates of k are in the reciprocal axes of the conventional cell.", "The remaining notes are on the crystal's structure and ground state.", "The gap of a halide in r²SCAN+rVV10 is typically 25 to 35% too narrow, by our tests.", "With spin–orbit coupling a gap in r²SCAN+rVV10 is usually too narrow, so it needn't be nearer the real one than the gap without."], "values": {"electron_mass_mₑ": 1.0, "electron_masses_by_direction_mₑ": {"at 13° from the normal to the bc plane": 0.93, "along b": 1.0, "at 13° from c": 1.2}, "electron_density_of_states_mass_mₑ": 2.2, "effective_density_of_conduction_states_at_300_K_per_cm3": 8.2e+19, "conduction_bottom_at": "zone-boundary point k = (0, 1, 0)", "distance_to_the_next_conduction_band_eV": 0.11, "hole_mass_mₑ": 1.4, "hole_masses_by_direction_mₑ": {"at 9° from the normal to the bc plane": 1.3, "along b": 1.4, "at 9° from c": 1.6}, "hole_density_of_states_mass_mₑ": 3.6, "effective_density_of_valence_states_at_300_K_per_cm3": 1.7e+20, "valence_top_at": "Γ", "distance_to_the_next_valence_band_eV": 0.0}, "structure": {"cell": {"a": 7.339, "b": 12.68, "c": 7.351, "beta": 109.27}, "sites": [["Li", "2a", 0, 0, 0], ["Li", "2a", 0, 0.3426, 0], ["Li", "2b", 0, 0.5139, 0.5], ["Lu", "2a", 0, 0.67, 0], ["I", "4c", 0.2426, 0.504, 0.2522], ["I", "4c", 0.2482, 0.167, 0.2435], ["I", "4c", 0.2482, 0.8363, 0.2433]], "relaxed_in": "r²SCAN+rVV10", "starting_structure": "a calculated one, made by putting other elements into a structure from the Materials Project or the Crystallography Open Database and relaxing it with the learned potential PET-OMat"}, "ground_state": {"method": "r²SCAN+rVV10", "program": "dft", "energy_above_hull_meV_per_atom": 2, "magnetic_order": "none"}, "run_times": {"this_property": ["r²SCAN+rVV10 single point with band energies, 6 runs (10 atoms, 30 k-points): from 13 s (bands at 60 k-points) to 71 s (bands at 320 k-points) on 16 vCPUs, summing to 4.0 min.", "BoltzTraP2, band interpolation and Boltzmann transport (10 atoms, 8 bands, 677 irreducible k-points): 33 s on 4 vCPUs (AMD EPYC).", "Together these used 66 vCPU-minutes."]}}